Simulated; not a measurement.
{"formula": "Zn3BeTe4", "space_group": "I-42m", "property": "point defect", "of": {"defect": "Be vacancy"}, "method": {"name": "r²SCAN+rVV10 supercell at one k-point, searched from several starting structures in PBEsol, corrected for its size, and set against HSE06's band edges", "program": "VASP 6.6.1, with our DFT code for the band edges and the permittivity, and pydefect 0.10.1 for the correction"}, "notes": ["Charges from +4 to −2 were calculated, in a supercell of 48 atoms whose images lie 11.2 Å apart. There, at one mean-value k-point, away from Γ, VASP relaxed 30 defect structures with PBEsol, and then, with r²SCAN+rVV10, the best at each charge that the defect held. A relaxation stops, often at its first step in the second functional, once it is predicted to gain under 4 meV more in the first or 8 meV in the second, and that gain is counted. One that runs out of steps may have up to 50 meV left. The size correction (after Kumagai and Oba) uses a static permittivity of 9.8 to 9.9 by axis.", "The remaining notes are on the crystal's structure and ground state.", "The gap in r²SCAN+rVV10 is typically 20 to 30% too narrow, by our tests.", "With spin–orbit coupling a gap in r²SCAN+rVV10 is usually too narrow, so it needn't be nearer the real one than the gap without."], "caution": "Some of these results are doubtful; see the notes after them.", "values": {"host_band_gap_eV": 2.78, "stable_charges": [0, -1, -2], "transition_levels": [{"charges": "0/-1", "above_valence_band_eV": 0.2, "below_conduction_band_eV": 2.59, "kind": "probably a shallow acceptor"}, {"charges": "-1/-2", "above_valence_band_eV": 0.57, "below_conduction_band_eV": 2.21}], "formation_energy_with_fermi_level_at_valence_band_top_eV": {"+2": 2.22, "0": 1.83, "-1": 2.02, "-2": 2.6}, "formation_energy_with_fermi_level_in_mid_gap_eV": -0.19, "growth_for_these_energies": {"favours_the_defect": "most", "chemical_potentials_from_elements_at_0_K_eV": {"Be": -0.92}, "in_equilibrium_with": ["the phases into which the crystal would decompose, in its place", "elemental Te", "solid BeTe from the Materials Project"]}, "opposite_growth": {"chemical_potentials_from_elements_at_0_K_eV": {"Be": 0.0}, "in_equilibrium_with": ["the phases into which the crystal would decompose, in its place", "elemental Be"], "adds_to_formation_energy_eV": 0.92}, "unpaired_electrons": {"0": null, "-1": 1, "-2": 0}}, "structure": {"cell": {"a": 5.972, "c": 11.918}, "sites": [["Zn", "2a", 0, 0, 0], ["Zn", "4d", 0, 0.5, 0.25], ["Be", "2b", 0, 0, 0.5], ["Te", "8i", 0.2368, 0.2368, 0.3802]], "relaxed_in": "r²SCAN+rVV10", "starting_structure": "a calculated one from the Alexandria database"}, "ground_state": {"method": "r²SCAN+rVV10", "program": "our DFT code", "energy_above_hull_meV_per_atom": 6, "magnetic_order": "none"}, "notes_on_the_results": {"notes": ["Aligned by the mean electrostatic potential, HSE06's valence-band top lies 0.26 eV below r²SCAN+rVV10's, and its conduction-band bottom 0.23 eV above r²SCAN+rVV10's, whose gap is 2.29 eV with the supercell's settings. These values leave out spin–orbit coupling, which narrows the ground state's gap by 0.27 eV. Unless it is said below, a deep level stays put while those edges move, so its depth changes by that edge's shift.", "At a charge of 0 and −1 the hole has a wide orbital made of the band's own states, so that hole's energy is counted from the valence-band top, and moves with it from r²SCAN to HSE06.", "At a charge of −2, its 4 nearest Te (at first 2.46 Å away) move about 0.05 Å inwards. At a charge of −1, with one unpaired electron and 31% of the atoms' spin on two Te, its 4 nearest Te (at first 2.46 Å away) move about 0.05 Å inwards. At a charge of 0, its 4 nearest Te (at first 2.46 Å away) move about 0.05 Å inwards.", "At a charge of +2 it or the atoms near it can rearrange, but the best such structure that was found misses being stable by 0.39 eV where it comes nearest: one Te atom nearby moves 1.5 Å towards the site, and then has 2 Te at 2.84 Å and 1 Zn at 2.83 Å.", "These energies put the crystal 6 meV per atom above its competing phases of other formulas, which is within the functional's error, so it is taken as level with them, which narrows the chemical potentials' range or fixes them.", "The following capture's numbers are only for information, and aren't settled, since a carrier has a wide orbital, which so small a cell confines. At a charge of −1 the defect can capture an electron from the conduction-band bottom, which frees 2.21 eV. The atoms then move, by 1.3 amu^½ Å in mass-weighted distance, and give 0.09 eV to phonons, so the emission peaks at 2.12 eV. Of that relaxation, 0.06 eV is the correction for the cell's size, mostly for the ions' polarisation beyond it. The motion and its forces are only those within the cell. They relax too little within the cell for the phonons' energy to be told from noise, but by a classical estimate the band is 0.16 eV wide at half its height at 300 K. As it came, that energy is 24 meV, for a Huang–Rhys factor of 3.8, which is only for information. The two states' parabolas cross 12.1 eV up, which is the classical barrier to capture without light. Any error in HSE06's gap passes into these energies.", "At a charge of 0 or above, the vacancy's holes can bond the anions around it in many ways. So further starting structures brought those anions together, or moved one towards the empty site. The most promising new structures, if any, were also relaxed in r²SCAN+rVV10, and count where it finds them clearly lower. A still lower one isn't ruled out. The spin isn't settled, since with two unpaired electrons the charge of 0 lies only about 0.08 eV higher than with none.", "With the Fermi level at the valence-band top, the formation energy is 3.29 eV at a charge of +4, 2.61 eV at +3 and 1.91 eV at +1. By these runs those charges are never stable, and in a larger cell the defect may not keep them.", "With the Fermi level less than 1.48 eV below the conduction-band bottom its energy is below zero, so it would form until it had pushed the Fermi level back.", "The level (0/−1) is probably shallow, since nearly all of its depth is the correction for the cell's size. Each charge's spin was chosen at a k-point that splits degenerate levels, and in PBEsol unless another came close there, so a higher one may be the true one. Only the nearest neighbours are listed, so longer bonds may be left out. HSE06 often makes so wide a gap too narrow, by a few tenths of an eV or, in the widest, by over 2 eV, so levels may lie further from one edge or both than is given, and one just inside the true gap may be missed. The edges' error also passes into the formation energies of charged states, and of those with a shallow or localised carrier."], "on_the_method": {"known_error": "This sort of defect wasn't checked systematically, but donors' levels deeper than 0.1 eV were 0.4 eV from measured ones on average, and anion vacancies' 0.6 eV; formation energies were 0.5 eV off for Schottky and Frenkel pairs, nearly all in halides, and a like calculation of neutral oxygen vacancies was 0.8 eV off."}}, "run_times": {"this_property": ["Our DFT code, r²SCAN single point, 2 runs (8 atoms): 8 s (200 k-points) and 13 s (75 k-points) on 4 vCPUs.", "Our DFT code, r²SCAN single point with band energies, 2 runs (8 atoms, 75 k-points): 8 s (bands at 25 k-points) and 21 s (bands at 49 k-points) on 4 vCPUs.", "Our DFT code, HSE06 single point with band energies (8 atoms, 75 k-points, bands at 4 k-points): 79 s on 16 vCPUs (AMD EPYC).", "Our DFT code, r²SCAN single point with band energies (8 atoms, 5×5×5 k-mesh, bands at 4 k-points): 10 s on 4 vCPUs (AMD EPYC).", "Our DFT code, r²SCAN DFPT Γ-point phonons, permittivity and Born charges with their ground state (8 atoms, 75 k-points, 7×7×7 k-mesh for the density and further k-points of its own for the field's response): 51 s on 16 vCPUs (AMD EPYC).", "pydefect, finite-size charge corrections, 33 runs: 1 to 3 s each on 4 vCPUs, summing to 68 s.", "Its runs, timed or not, include those on the perfect crystal, and any on an element, but not those behind its hull of competing phases."]}}